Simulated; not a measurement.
{"series": "V_Mo in monolayer MoS₂", "what_changes": "the biaxial strain", "about": "These values are gathered from the members' own records, and the series may have further members that aren't given here. A pair of members is compared in the methods that have both. The methods disagree on it if two put it in opposite orders, each by more than any stated margin, and it's otherwise too close to tell if one is within that margin. Signs are counted likewise. A percentage is null where the mean size is within the margin. Agreement between methods doesn't show that they're right.", "quantities": [{"quantity": "the neutral defect's formation energy, with every element from its own phase, in eV", "methods_and_checks": ["Plane-wave DFT, of single defects or pairs in free-standing monolayers, in cells of 72 to 252 sites at Γ, with no spin–orbit coupling. Each charge's lowest shape and spin was searched for, and charged cells are corrected to a lone defect. HSE06, r²SCAN+rVV10 and rev-vdW-DF2 are relaxed on their own lattices. The screened hybrid, whose exact exchange follows the sheet's screening, is a single point on HSE06's structure. X_Y is X on a site of Y, v a vacancy, ad an adatom and i an interstitial. The levels missed their lab check, by about 15% of the gap against 12 that were measured on substrates, and ordered those no better than chance. HSE06's type of doping was right in 24 of 26 cases. No formation energy was checked against a measurement."], "members": [{"member": "-2%", "note": "Its reservoir is a metal that HSE06 suits poorly.", "HSE06": 0.29, "r²SCAN+rVV10": 0.25, "rev-vdW-DF2": 0.27}, {"member": "0%", "note": "Its reservoir is a metal that HSE06 suits poorly.", "HSE06": 0.28, "r²SCAN+rVV10": 0.21, "rev-vdW-DF2": 0.31}, {"member": "+2%", "note": "Its reservoir is a metal that HSE06 suits poorly.", "HSE06": 0.18, "r²SCAN+rVV10": 0.09, "rev-vdW-DF2": 0.19}, {"member": "+4%", "note": "Its reservoir is a metal that HSE06 suits poorly.", "HSE06": 0.06, "r²SCAN+rVV10": -0.04, "rev-vdW-DF2": 0.05}], "agreement": {"margin": 0.1, "all methods": {"on_each_member's_sign": {"agree": 2, "disagree": 0, "too_close_to_tell": 2}, "on_each_pair's_order": {"agree": 3, "disagree": 0, "too_close_to_tell": 3}}, "r²SCAN+rVV10 against HSE06": {"on_each_member's_sign": {"agree": 2, "disagree": 0, "too_close_to_tell": 2}, "on_each_pair's_order": {"agree": 4, "disagree": 0, "too_close_to_tell": 2}, "mean_difference": -0.075, "mean_absolute_difference_as_percent_of_the_mean_size": 37.0, "mean_absolute_difference_in_changes_between_members_as_percent_of_their_mean_size": 25.3}, "rev-vdW-DF2 against HSE06": {"on_each_member's_sign": {"agree": 3, "disagree": 0, "too_close_to_tell": 1}, "on_each_pair's_order": {"agree": 3, "disagree": 0, "too_close_to_tell": 3}, "mean_difference": 0.0025, "mean_absolute_difference_as_percent_of_the_mean_size": 8.6, "mean_absolute_difference_in_changes_between_members_as_percent_of_their_mean_size": 21.5}}}, {"quantity": "the (+1/0) level, in eV above the middle of each method's own gap", "methods_and_checks": ["Plane-wave DFT, of single defects or pairs in free-standing monolayers, in cells of 72 to 252 sites at Γ, with no spin–orbit coupling. Each charge's lowest shape and spin was searched for, and charged cells are corrected to a lone defect. HSE06, r²SCAN+rVV10 and rev-vdW-DF2 are relaxed on their own lattices. The screened hybrid, whose exact exchange follows the sheet's screening, is a single point on HSE06's structure. X_Y is X on a site of Y, v a vacancy, ad an adatom and i an interstitial. The levels missed their lab check, by about 15% of the gap against 12 that were measured on substrates, and ordered those no better than chance. HSE06's type of doping was right in 24 of 26 cases. No formation energy was checked against a measurement."], "members": [{"member": "-2%", "note": "HSE06's gap is 2.50 eV.", "HSE06": -1.42, "screened hybrid": -1.38, "r²SCAN+rVV10": -1.28, "rev-vdW-DF2": -1.17}, {"member": "0%", "note": "HSE06's gap is 2.22 eV.", "HSE06": -1.21, "screened hybrid": -1.19, "r²SCAN+rVV10": -1.14}, {"member": "+2%", "note": "HSE06's gap is 1.75 eV. At the charge +1 the carrier is lower when spread over the cell in HSE06, where a higher state that holds it is counted.", "HSE06": -1.18, "screened hybrid": -1.11, "r²SCAN+rVV10": -0.93, "rev-vdW-DF2": -0.92}, {"member": "+4%", "note": "HSE06's gap is 1.29 eV. The defect overlaps its images, so this value depends on the cell's size. At the charge +1 the carrier is lower when spread over the cell in HSE06, where a higher state that holds it is counted.", "HSE06": -0.94, "screened hybrid": -0.86, "rev-vdW-DF2": -0.7}], "agreement": {"margin": 0.1, "all methods": {"on_each_member's_sign": {"agree": 4, "disagree": 0}, "on_each_pair's_order": {"agree": 5, "disagree": 0, "too_close_to_tell": 1}}, "screened hybrid against HSE06": {"on_each_member's_sign": {"agree": 4, "disagree": 0}, "on_each_pair's_order": {"agree": 5, "disagree": 0, "too_close_to_tell": 1}, "mean_difference": 0.0525, "mean_absolute_difference_as_percent_of_the_mean_size": 4.4, "mean_absolute_difference_in_changes_between_members_as_percent_of_their_mean_size": 14.3}, "r²SCAN+rVV10 against HSE06": {"on_each_member's_sign": {"agree": 3, "disagree": 0}, "on_each_pair's_order": {"agree": 2, "disagree": 0, "too_close_to_tell": 1}, "mean_difference": 0.153, "mean_absolute_difference_as_percent_of_the_mean_size": 12.1, "mean_absolute_difference_in_changes_between_members_as_percent_of_their_mean_size": 75.0}, "rev-vdW-DF2 against HSE06": {"on_each_member's_sign": {"agree": 3, "disagree": 0}, "on_each_pair's_order": {"agree": 3, "disagree": 0}, "mean_difference": 0.25, "mean_absolute_difference_as_percent_of_the_mean_size": 21.2, "mean_absolute_difference_in_changes_between_members_as_percent_of_their_mean_size": 4.2}}}, {"quantity": "the (0/-1) level, in eV above the middle of each method's own gap", "methods_and_checks": ["Plane-wave DFT, of single defects or pairs in free-standing monolayers, in cells of 72 to 252 sites at Γ, with no spin–orbit coupling. Each charge's lowest shape and spin was searched for, and charged cells are corrected to a lone defect. HSE06, r²SCAN+rVV10 and rev-vdW-DF2 are relaxed on their own lattices. The screened hybrid, whose exact exchange follows the sheet's screening, is a single point on HSE06's structure. X_Y is X on a site of Y, v a vacancy, ad an adatom and i an interstitial. The levels missed their lab check, by about 15% of the gap against 12 that were measured on substrates, and ordered those no better than chance. HSE06's type of doping was right in 24 of 26 cases. No formation energy was checked against a measurement."], "members": [{"member": "-2%", "note": "HSE06's gap is 2.50 eV.", "HSE06": -0.55, "screened hybrid": -0.51, "r²SCAN+rVV10": -0.46, "rev-vdW-DF2": -0.4}, {"member": "0%", "note": "HSE06's gap is 2.22 eV.", "HSE06": -0.34, "screened hybrid": -0.33, "r²SCAN+rVV10": -0.27, "rev-vdW-DF2": -0.33}, {"member": "+2%", "note": "HSE06's gap is 1.75 eV.", "HSE06": -0.17, "screened hybrid": -0.18, "r²SCAN+rVV10": -0.12, "rev-vdW-DF2": -0.15}, {"member": "+4%", "note": "HSE06's gap is 1.29 eV.", "HSE06": -0.01, "screened hybrid": -0.03, "r²SCAN+rVV10": 0.03, "rev-vdW-DF2": 0.0}], "agreement": {"margin": 0.1, "all methods": {"on_each_member's_sign": {"agree": 3, "disagree": 0, "too_close_to_tell": 1}, "on_each_pair's_order": {"agree": 5, "disagree": 0, "too_close_to_tell": 1}}, "screened hybrid against HSE06": {"on_each_member's_sign": {"agree": 3, "disagree": 0, "too_close_to_tell": 1}, "on_each_pair's_order": {"agree": 6, "disagree": 0}, "mean_difference": 0.005, "mean_absolute_difference_as_percent_of_the_mean_size": 7.5, "mean_absolute_difference_in_changes_between_members_as_percent_of_their_mean_size": 11.2}, "r²SCAN+rVV10 against HSE06": {"on_each_member's_sign": {"agree": 3, "disagree": 0, "too_close_to_tell": 1}, "on_each_pair's_order": {"agree": 6, "disagree": 0}, "mean_difference": 0.0625, "mean_absolute_difference_as_percent_of_the_mean_size": 23.4, "mean_absolute_difference_in_changes_between_members_as_percent_of_their_mean_size": 9.5}, "rev-vdW-DF2 against HSE06": {"on_each_member's_sign": {"agree": 3, "disagree": 0, "too_close_to_tell": 1}, "on_each_pair's_order": {"agree": 5, "disagree": 0, "too_close_to_tell": 1}, "mean_difference": 0.0475, "mean_absolute_difference_as_percent_of_the_mean_size": 17.8, "mean_absolute_difference_in_changes_between_members_as_percent_of_their_mean_size": 24.0}}}]}